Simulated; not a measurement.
{"film": "amorphous In–Ga–Zn oxide (In:Ga:Zn = 2:1:3)", "defect": "two H in an oxygen vacancy", "method": "Plane-wave PAW DFT in VASP 6.6.1, with the potentials In_d, Ga_d_GW, Zn, O and H, at 450 eV, in a periodic amorphous cell of about 72 metal atoms, made self-consistent at the one k-point (¼, ¼, ¼). Each run begins with a rough one in PBEsol, which in a charged cell gives a BRMIX warning, as it starts from neutral atoms. Every run is a single point at a structure that r²SCAN relaxed in our DFT code, in a cell that a learned potential had quenched. A defect's structure is a minimum from a search about one site. It needn't be the lowest there, nor its charge the stable one. The cell has one defect for about 100 O, and a uniform background cancels any charge. Its O are matched to the perfect film's by the least movement, which also names any vacant site, and a distance from the defect is from the nearest of that site and its H. r²SCAN and LAK are meta-GGAs, and HSE06 is a screened hybrid. A shift is a core electron's binding energy, as XPS sees it, less its element's mean in the perfect cell. An initial-state shift has no hole, and is that of the depth of r²SCAN's 1s level, for the metals too. A shift with the hole comes from the cost in total energy of taking an electron from one atom's O 1s, In 3d, Ga 2p or Zn 2p shell and out of the cell, while the valence electrons relax, without spin, and the atoms and the other core electrons are held. That cost less the 1s level's depth is set against its mean over eight O, or two atoms of that metal, drawn at random from the perfect cell, and the difference is added to the initial-state shift. A defect's cell is aligned with the perfect one on the levels of the half of the atoms that lie furthest from the defect. The atoms described are any hydroxyl's O, the nearest metal to any H on metal and, where electrons are trapped, the nearby metal or pair of metals whose spheres gain most s electrons in r²SCAN. Beside an H, those must also match the metals that hold the electrons in our DFT code. If that leaves no O or no metal, the most changed one is added, which is that within 4 Å whose 1s level the defect moves most, up or down. In, Ga and Zn count as bonded to O within 2.65, 2.35 and 2.5 Å, and to H within 2.45, 2.2 and 2.25, and H to O within 1.3.", "film's_making": "The film is modelled by 7 cubic, periodic and stoichiometric cells of 162 atoms, with no surface and no hydrogen of their own. A learned potential cooled each from a melt, at 10 K/ps from 1,900 to 700 K, at no pressure. 3 more of this film's cells were dropped for beginning to crystallise. r²SCAN relaxed the cells to zero pressure, though a cube keeps a shear stress of about 1 GPa, and aged them: it put a vacancy (neutral, and +2) or a proton at each O, or a hydride beside each metal atom, relaxed, undid that and relaxed again, and kept any form that was over 0.04 eV lower with no O–O or metal–metal bond. A wider search can still find lower ones. A sputtered or ALD film isn't made so, and its structure may differ.", "known_errors": "An initial-state shift can have the wrong sign beside a defect: in our first 450 or so defects, r²SCAN's hole added 0.4 to 1.0 eV at a hydroxyl, and took 0.3 to 1.0 eV from a metal with trapped electrons, 0.2 ± 0.1 from a hydride's metal and 0.1 ± 0.2 from an O beside a vacancy. Beside a charged defect that was alone, with no free carriers, the shifts would be roughly 0.2 eV higher for each positive charge and lower for each negative one, which can be 100% of them, and that isn't added. The few drawn atoms leave the zero of the shifts with a hole unsure by about 0.04 eV, or 8% of a shift of 0.5 eV. In five defects' cells, a cutoff of 600 eV or four k-points moved r²SCAN's shifts by at most 0.01 eV, or 2% of their mean size. Between gases, such shifts were within about 5% of those of PySCF with all electrons, though each metal had only two or three gases. No larger cell was tried, and no second code has repeated a film.", "lab_check": "Against hydroxyls' measured O 1s shifts in eight crystalline hydroxides and oxyhydroxides, r²SCAN's were 14% (0.16 eV) off on average, mostly too small, which passes our bar of 25%. LAK's and HSE06's were 12% off. In amorphous InGaZnO₄, ZnGa₂O₄ and ZnAl₂O₄, seven separations of O 1s from a metal's line, less the same in that metal's own oxide, were 92% (0.23 eV) off in r²SCAN, which misses that bar, though the sources themselves scatter by 0.1 to 0.3 eV. The shifts of metal–metal bonds in GaSe and InSe had the right sign and were 33% too small, but are too few for a test. No shift at a vacancy or a hydride was checked.", "series": "XPS shifts: pairs of H in oxygen vacancies in amorphous In–Ga–Zn oxide (In:Ga:Zn = 2:1:3)", "cell": {"name": "cell 7, site 161", "atoms_with_no_defect": "In24 Ga12 Zn36 O90", "side_Å": 12.76, "film's_density_g/cm³": 6.06}, "charge": "0", "hydrogen_is": "two H on metals", "metals_about_the_vacant_site_in_the_perfect_film": "In2Zn2", "atoms_within_4_Å_of_the_defect_or_described_below,_by_their_numbers_in_this_cell,_xyz_in_Å": "the vacant site: 0.67 1.53 -0.63; H 161: 0.00 0.00 0.00; H 162: 1.01 1.93 -0.85; Zn 56: 1.27 -0.10 0.97; Zn 60: -0.36 -1.80 -0.36; In 11: 1.37 1.88 -2.72; In 9: 0.29 3.66 -0.35; O 75: -2.02 -0.60 -1.22; O 100: 1.67 -1.87 0.02; O 120: -2.05 1.15 1.11; O 138: 3.34 2.86 -1.72; Zn 61: 3.30 2.77 0.30; O 96: 0.94 4.11 -2.44; O 93: 0.14 3.13 1.63; Zn 63: -2.37 1.34 -0.85; O 104: -1.31 -2.13 1.37; O 150: -1.59 3.15 -1.32; Ga 29: -2.21 -0.53 1.80; O 121: 2.16 -0.07 -2.65; O 117: 3.04 0.94 1.17; O 133: 2.23 4.50 0.23; O 140: 0.95 -0.31 2.92; O 94: -0.50 1.10 -3.46; Zn 44: -1.14 -0.66 -2.98; Zn 57: 2.91 -1.44 -1.46; Ga 24: -1.58 2.66 2.07; In 12: 2.73 5.05 -1.90; O 146: -0.46 -3.49 -1.29; O 111: 2.21 2.35 -4.58", "atoms": [{"line": "O 1s of atom 100", "is": "the most changed O within 4 Å", "neighbours_(and_how_many_O_each_metal_has)": "Zn at 1.86 Å (3 O), Zn at 1.97 Å (4 O), Zn at 2.05 Å (3 O), Zn at 2.07 Å (4 O)", "from_the_defect_Å": 2.51, "in_the_perfect_film": "Zn at 1.93 Å (3 O), Zn at 1.99 Å (4 O), Zn at 2.03 Å (4 O), Zn at 2.04 Å (4 O)", "moved_from_there_Å": 0.38, "initial-state_shift_in_r²SCAN_eV": -0.17, "of_which_the_change_from_the_perfect_film_eV": -0.52, "shift_with_the_hole_eV": {"r²SCAN": -0.22, "LAK": -0.26, "HSE06": -0.27}}, {"line": "Zn 2p of atom 56", "is": "the nearest metal to an H on metal", "neighbours": "O at 1.99, 2.05 and 2.06 Å; H at 1.60 Å; nearest metal Zn at 2.70 Å", "from_the_defect_Å": 1.6, "in_the_perfect_film": "O at 1.98, 2.03, 2.04 and 2.09 Å; nearest metal Zn at 3.07 Å", "moved_from_there_Å": 0.43, "initial-state_shift_in_r²SCAN_eV": 0.53, "of_which_the_change_from_the_perfect_film_eV": 0.21, "shift_with_the_hole_eV": {"r²SCAN": 0.25, "LAK": 0.25, "HSE06": 0.24}}, {"line": "In 3d of atom 11", "is": "the nearest metal to an H on metal", "neighbours": "O at 2.10, 2.11, 2.15, 2.29 and 2.42 Å; H at 1.90 Å; nearest metal In at 3.15 Å", "from_the_defect_Å": 1.9, "in_the_perfect_film": "O at 2.09, 2.12, 2.17, 2.23, 2.26 and 2.35 Å; nearest metal In at 3.21 Å", "moved_from_there_Å": 0.08, "initial-state_shift_in_r²SCAN_eV": -0.21, "of_which_the_change_from_the_perfect_film_eV": 0.09, "shift_with_the_hole_eV": {"r²SCAN": -0.34, "LAK": -0.36, "HSE06": -0.34}}], "other_atoms_within_4_Å": {"columns": "the atom (and its neighbours), its distance from the defect in Å, its initial-state shift in r²SCAN, and the change in that from the perfect film, in eV", "rows": ["Zn 60 (4 O and 1 H, was 4 O) 1.87 0.05 0.13", "In 9 (5 O and 1 H, was 6 O) 1.93 -0.26 0.11", "O 75 (Zn4) 2.43 0.23 -0.23", "O 120 (Ga2Zn) 2.60 0.09 -0.09", "O 138 (In2GaZn) 2.66 0.02 -0.06", "Zn 61 (4 O) 2.70 0.29 0.07", "O 96 (In4) 2.70 0.03 -0.13", "O 93 (In2Ga) 2.82 -0.13 0.07", "Zn 63 (4 O, was 5 O) 2.85 0.24 0.23", "O 104 (InGaZn2) 2.85 0.44 -0.11", "O 150 (In3Zn) 2.86 -0.16 0.01", "Ga 29 (4 O) 2.90 0.28 -0.04", "O 121 (InGaZn) 2.93 -0.38 -0.05", "O 117 (InGaZn2) 3.03 0.94 0.16", "O 133 (In3Zn) 3.04 -0.11 -0.05", "O 140 (In3Zn) 3.09 -0.06 -0.02", "O 94 (InZn2, was InZn3) 3.09 -0.47 -0.32", "Zn 44 (4 O) 3.25 0.14 -0.08", "Zn 57 (4 O) 3.56 -0.25 -0.24", "Ga 24 (4 O) 3.69 -0.15 -0.04", "In 12 (6 O) 3.71 0.25 -0.05", "O 146 (In2Zn) 3.75 -0.32 -0.04", "O 111 (InGaZn) 3.94 0.02 -0.04"]}, "initial-state_shifts_in_r²SCAN_of_the_cell's_89_O": {"mean_change_from_the_perfect_film_of_the_15_within_4_Å_eV": -0.1, "greatest_eV": {"here": 0.94, "at_the_same_sites_in_the_perfect_film": 0.89}, "number_over_+0.8_eV": {"here": 2, "at_the_same_sites_in_the_perfect_film": 1}}, "mean_seconds_for_one_hole_on_16_vCPUs,_with_the_last_two_starting_from_r²SCAN's_orbitals": {"the start in PBEsol": 233, "r²SCAN": 414, "LAK": 512, "HSE06": 2656}, "run_times": ["r²SCAN ground state, with core levels and field gradients, in VASP, 2 runs (162 to 163 atoms): 465 to 606 s each on 16 vCPUs (Intel Xeon).", "single points with a core hole in r²SCAN, then LAK, then HSE06, in VASP, 3 runs (163 atoms): 3,385 to 4,620 s each on 16 vCPUs (AMD EPYC).", "LAK ground state, with core levels and field gradients, in VASP (163 atoms): 710 s on 16 vCPUs (AMD EPYC).", "HSE06 ground state, with core levels and field gradients, in VASP (163 atoms): 3,133 s on 16 vCPUs (AMD EPYC)."]}